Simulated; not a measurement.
{"formula": "Ba2CaRhO6", "space_group": "Fm-3m", "property": "orbital make-up of the electronic states", "method": {"name": "r²SCAN, with Löwdin's projections of the states", "program": "our DFT code", "known_error": "In our tests on 61 crystals, our DFT code and VASP agreed within 0.05 eV on a centre and 1 point on a share nine times in ten, but another choice of orbitals often changes a share by 10 to 60% of itself, and typically moves a centre by 0.1 eV, or by 0.3 for an early metal's d and 0.7 for a metal's p."}, "notes": ["Our DFT code projects the states on free atoms' orbitals, made orthogonal by Löwdin's method, and our own script averages over energy, so counts and shares are approximate.", "A shell's centre is the mean energy of the middle 80% of its filled states, over all its element's atoms, and its marks are the means around their 10% and 90% points. Its count includes its share of the bonds, so a formally empty shell has one too.", "What a shell has below the lowest energy that is counted, as in the 2s bands of N, O and F, is left out, so its count can be short.", "Energies are from the valence-band top, and states are counted down to −12 eV, or −17 for Ba 5p. A shell may have gaps between its marks, so its centre is a mean and needn't be a level. Weight in a distant band can pull a mark far out, and the centre too.", "The shares of the highest filled and the lowest empty state are means over any states that are degenerate with them. Those within 0.3 eV can differ, since a flatter band nearby can outweigh that state.", "The rest of the states lies in shells that aren't named, such as most elements' outer s, or in no orbital, as between the atoms. Most metals' empty p shells aren't projected on, so their neighbours' counts and shares take in part of that weight.", "The empty d shells of Ba and Ca are projected on for the shares, and not for the counts.", "The d shells of Ba and Ca are wide enough to take in part of the neighbours' states, so their weight in the filled states can be too high.", "These states are calculated without spin–orbit coupling, which would split Ba 5p.", "The remaining notes are on the crystal's structure and ground state.", "r²SCAN can choose the wrong magnetic order, or give one to a crystal that really has none."], "caution": "The crystal's structure or ground state is in some doubt; see the notes after the results.", "values": {"filled_shells": {"Ba 5p": {"electrons_per_atom": 5.9, "centre_eV": -10.88, "lower_mark_eV": -11.1, "upper_mark_eV": -10.4}, "Rh 4d": {"electrons_per_atom": 6.4, "centre_eV": -4.86, "lower_mark_eV": -5.7, "upper_mark_eV": -1.2}, "O 2p": {"electrons_per_atom": 5.1, "centre_eV": -1.93, "lower_mark_eV": -4.9, "upper_mark_eV": -0.5}}, "shares_within_0.3_eV_of_the_valence_band_top_percent": {"O 2p": 86, "Rh 4d": 10, "Ba 5d": 2, "the rest": 2}, "shares_within_0.3_eV_of_the_conduction_band_bottom_percent": {"Rh 4d": 45, "O 2p": 42, "Ca 3d": 5, "Ba 5d": 4, "the rest": 3}, "shares_of_the_highest_filled_state_percent": {"O 2p": 98, "Ba 5d": 1, "the rest": 1}, "shares_of_the_lowest_empty_state_percent": {"Rh 4d": 48, "O 2p": 35, "Ca 3d": 7, "Ba 5d": 6, "the rest": 4}}, "structure": {"cell": {"a": 8.346}, "sites": [["Ba", "8c", 0.25, 0.25, 0.25], ["Ca", "4a", 0, 0, 0], ["Rh", "4b", 0.5, 0.5, 0.5], ["O", "24e", 0.2699, 0, 0]], "relaxed_in": "r²SCAN", "starting_structure": "a calculated one from the Alexandria database"}, "ground_state": {"method": "r²SCAN", "program": "our DFT code", "energy_above_hull_meV_per_atom": 0, "magnetic_order": "antiferromagnetic"}, "notes_on_the_results": {"notes": ["The highest energy at which Ba 5p holds most of the states is −10.63 eV, and the next band begins 4.60 eV above that.", "The remaining notes are on the crystal's structure and ground state.", "Without a U, the gap in r²SCAN of a compound with moments on an open d shell can be several times too narrow.", "The ground state leaves out spin–orbit coupling, which is strong on Rh, and can change or remove the moments, and with them the order and any gap."]}, "run_times": {"this_property": ["Our DFT code, r²SCAN single point with density of states, 2 runs (20 atoms, 100 k-points, 700-point k-mesh for the density of states, spin-polarised): 51 to 59 s each on 16 vCPUs (AMD EPYC).", "Of these, the runs added for the analysis of the shells (methods run: r²SCAN) used 14 vCPU-minutes.", "Of these, the runs added for the analysis of the band edges (methods run: r²SCAN) used 16 vCPU-minutes.", "A calculation may also rest on runs that weren't added for it."]}}